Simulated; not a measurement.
{"property": "capture of carriers at a defect's level", "host": "germanium", "formula": "Ge", "space_group": "Fd-3m", "defect": "Bi on a site of Ge next to C on a site of Ge", "symbol": "Bi_Ge–C_Ge", "level": "(0/-1)", "series": ["Capture at the levels of Bi_Ge–C_Ge in germanium", "Capture at the (0/-1) level of Bi_Ge in germanium, alone and with a neighbouring defect", "Capture at the (0/-1) level of C_Ge in germanium, alone and with a neighbouring defect"], "method": "Every value is calculated by DFT, and not measured, in our plane-wave PAW DFT code. Each is under its method's name: the screened hybrid HSE06; DD-r²SCAN, which is r²SCAN with a share of 1/ε∞ = 0.065 of unscreened exact exchange; the middle-range hybrid HISS; or plain r²SCAN, whose gap is too narrow. The cell has 216 sites, on the measured lattice (at 298 K, doi:10.1107/S0021889875010965), with a shifted 2×2×2 k-mesh and smooth cutoffs centred on 390 eV (HSE06, DD-r²SCAN, HISS and r²SCAN). The defect's runs and the band edges take large frozen cores for Ge. Each charge's start came from a search of many sites, shapes and spins in r²SCAN and HSE06, on an earlier build. HSE06 relaxed those starts. To find two states that a downhill path joins, one charge's structure is then given the other charge and relaxed. Each method relaxed both states at those spins, and followed each along the line through the minima, with closed shells kept unpolarised. Lower electronic states were searched for at both minima's structures, and not at the other points. The points take a looser SCF tolerance than the default, which moved a test's energy by under 0.2 meV. Where the carrier leaves its orbital on the defect, the difference of the two curves is extended as a straight line. Levels have Kumagai and Oba's correction (Phys. Rev. B 89, 195205), and count from that method's own band edges. Cross-sections follow Alkauskas, Yan and Van de Walle (Phys. Rev. B 90, 075202), on each method's anharmonic curves. All take HSE06's electron–phonon coupling with the bands within 26 meV of the edge, uncorrected for the cell's charge, and a point charge's Sommerfeld factor at HSE06's harmonic mean mass. That analysis is by our own code. There is no spin–orbit coupling, dispersion term, vibrational entropy or narrowing of the gap by vibrations.", "lab_check": {"result": "This kind missed most of the marks that were set before it was compared with measurements. Only its levels passed. The figures are HSE06's, mostly for Si, Ge and GaN, and no gate oxide or silicon nitride was checked.", "levels": "Passed in HSE06 and DD-r²SCAN, and missed in the other two. 55 of 57 were found, and missed by 0.13 eV on average (10% of the gap), and by up to 0.67. DD-r²SCAN's missed by 0.13, HISS's by 0.18 and r²SCAN's by 0.28. Differences within a host missed by 0.14 eV, which is 90% of their mean size, though those over 0.2 eV had the right sign in 93% of pairs. The only three in oxides (Ga₂O₃ and ZnO) were all about 0.4 eV too shallow (34 to 71% of their depth). HSE06's gaps of GaN and AlN are 8% too narrow, and the other hybrids' 5 to 16% too wide. Oxides' gaps may be further off.", "relaxation_energies": "Missed. 20 were too large by 0.17 eV on average (53% of the measured mean), as an offset and not a factor, and the other hybrids' were larger still. In GaN about 0.07 eV of that comes from how the measured ones are defined. Changes within a host were good to 28%, and those over 0.1 eV had the right sign in 96% of pairs. Ten phonon energies were 37% too low, largely as they leave out the ions beyond the cell.", "light": "Missed. All 16 energies were too low, by 0.45 eV on average (17%; DD-r²SCAN's missed by 12% and HISS's by 11%) and by up to 1.3 in ZnO, though changes over 0.2 eV within a host all had the right sign. Ten widths in GaN were within 11% on average, but their order was unreliable.", "cross_sections": "Missed badly. 30 of 44 got a value. The 16 that release under three times their relaxation energy were off by a median factor of 10, and by up to 10⁵. The other 14 were off by a median factor of about 6,000, and by up to 10¹⁰ or more, nearly all too low, as were all 7 at attractive centres.", "barriers": "Missed. The cross-sections' own had a value for only 11, which missed by 0.02 eV on average, or as much as their size. Of the 16 classical barriers on the curves, 8 were under 0.1 eV, and the rest were 0.12 to 2.3 eV. So a high barrier or a small cross-section here doesn't show that the real capture is slow."}, "known_error": "A random sample, of 69 levels of 25 defects, was repeated in HSE06 in a cell about twice as large, at one k-point. In gaps over 2 eV the levels moved by 0.3% of the gap on average, the relaxation energies by 1.5% of their mean and the barriers by 5% of theirs. In narrower gaps those were 1.3%, 7% and 27%, the last mostly in a few cases. Cross-sections typically moved under twofold, but at worst by over 10⁵ (in Ge). By the later, fuller set of those repeats, about one in nine distances between the minima, and one in seven Huang–Rhys factors, moved by 10% or more. Searching 26 crossings in all coordinates changed their barriers by about 20% of their mean, and lowered 5 by over 0.1 eV. In a small cell, VASP's HSE06 repeated 172 sums of the two relaxation energies to 0.3% of their mean in the wider gaps, and to 0.5% in the narrower. In one more it ended in another electronic state, and was 55% higher. A barrier that rests on an extended curve is rough. Searching 61 defects again, with three times the random moves, found a lower state at 7 of their 183 stable charges (4%).", "definitions": "Q is the mass-weighted distance along the straight line from the higher charge's minimum (x = 0) to the lower's (x = 1). A charge's relaxation energy is its energy at the other's structure above its own minimum. Its phonon energy is from the cell's curvature along Q about that minimum, and its Huang–Rhys factor counts the phonons in its relaxation. A barrier on the curves is the least classical energy at which the two states meet, with the carrier at its band's edge. Tunnelling or a crossing off the line can make a real activation energy far lower, and a repulsive centre's field adds to it. Marcus's is (released − λ)²/4λ, for the mean relaxation energy λ, where the two are within twofold. A capture is inverted if it releases more than the final charge's relaxation energy. Light's energies are vertical ones, between the level and that band's edge. They're given where they lie in the gap and both charges keep the carrier on the defect, and don't show that it glows. A width is at half height, for a Gaussian. It takes one vibration along the line for all those in the cell, and so is narrower than they would give wherever soft and stiff ones both take part. A cross-section is for direct capture by many phonons alone, into one final structure, and is the coefficient over √(3kT/m), with the density-of-states mass. It leaves out capture through excited or hydrogen-like states, other vibrations, Auger capture and light, so a real one can be far larger. The carrier is taken to be in its band, though many oxides trap holes by themselves. A host's atom between the sites, with an empty site beside it, has sometimes just swung aside by about 1 Å, with its bonds whole. A small v is a vacancy.", "notes_with_values_in_HSE06_unless_they_name_another_method": ["Some of these results are doubtful; see the notes after them."], "band_gap_eV": {"HSE06": 0.79, "DD-r²SCAN": 0.7, "HISS": 1.06, "r²SCAN": 0.45}, "level_above_valence_band_eV": {"HSE06": 0.67, "DD-r²SCAN": 0.62, "HISS": 0.91, "r²SCAN": 0.45}, "distance_between_the_minima_u½Å": {"HSE06": 2.01, "DD-r²SCAN": 1.8, "HISS": 1.63, "r²SCAN": 1.63}, "longest_move_of_an_atom_Å": {"HSE06": 0.28, "DD-r²SCAN": 0.25, "HISS": 0.2, "r²SCAN": 0.2}, "states": [{"charge": 0, "net_spin_μB": 1, "structure_in_HSE06": "One Bi lies 0.33 Å from a 4-fold site of Ge, with 1 C at 2.61 Å and 3 Ge at 2.71 Å. One C lies 0.49 Å from a 4-fold site of Ge, with 3 Ge at 2.02 Å and 1 Bi at 2.61 Å. Those two atoms are 2.61 Å apart.", "relaxation_energy_eV": {"HSE06": 0.15, "DD-r²SCAN": 0.13, "HISS": 0.15, "r²SCAN": 0.08}, "phonon_energy_meV": {"HSE06": 18, "DD-r²SCAN": 18, "HISS": 21, "r²SCAN": 15}, "Huang_Rhys_factor": {"HSE06": 8.4, "DD-r²SCAN": 7.0, "HISS": 7.1, "r²SCAN": 5.2}}, {"charge": -1, "net_spin_μB": 0, "structure_in_HSE06": "One Bi lies 0.36 Å from a 4-fold site of Ge, with 3 Ge at 2.71 Å and 1 C at 2.86 Å. One C lies 0.77 Å from a 4-fold site of Ge, with 3 Ge at 1.96 Å. Those two atoms are 2.86 Å apart.", "relaxation_is_a_rough_one_from_an_extended_curve_in": "DD-r²SCAN and r²SCAN", "relaxation_energy_eV": {"HSE06": 0.11, "DD-r²SCAN": 0.08, "HISS": 0.12, "r²SCAN": 0.04}, "phonon_energy_meV": {"HSE06": 16, "DD-r²SCAN": 16, "HISS": 21, "r²SCAN": 12}, "Huang_Rhys_factor": {"HSE06": 6.6, "DD-r²SCAN": 5.2, "HISS": 5.9, "r²SCAN": 2.9}}], "electron_capture": {"reaction": "Bi_Ge–C_Ge(0) + e⁻ → Bi_Ge–C_Ge(-1)", "centre": "neutral", "energy_released_eV": {"HSE06": 0.12, "DD-r²SCAN": 0.08, "HISS": 0.15, "r²SCAN": -0.01}, "barrier_rests_on_an_extended_curve_in": "HSE06, DD-r²SCAN and HISS", "barrier_on_the_curves_eV": {"HSE06": 0.0, "DD-r²SCAN": 0.0, "HISS": 0.0, "r²SCAN": 0.02}, "Marcus's_barrier_eV": {"HSE06": 0.0, "DD-r²SCAN": 0.0, "HISS": 0.0}, "absorbed_light_that_frees_the_carrier_eV": {"HSE06": 0.27, "DD-r²SCAN": 0.21, "HISS": 0.3, "r²SCAN": 0.07}, "direct_multiphonon_cross_section_at_300_K_cm²": {"HSE06": 6.8e-14, "DD-r²SCAN": 4.9e-14, "HISS": 3.6e-14, "r²SCAN": 8.8e-15}, "its_range_among_the_hybrids_in_decades": 0.3, "in_HSE06": {"coupling_eV_per_u½Å": 0.034, "coupling_taken_at": "Bi_Ge–C_Ge(-1)", "Sommerfeld_factor_at_300_K": 1.0, "coefficient_at_300_K_cm³_per_s": 1.7e-06, "cross_section_cm²": {"150 K": 1.2e-13, "450 K": 4.7e-14}, "its_activation_energy_near_300_K_eV": -0.02}}, "hole_capture": {"reaction": "Bi_Ge–C_Ge(-1) + h⁺ → Bi_Ge–C_Ge(0)", "centre": "attractive", "energy_released_eV": {"HSE06": 0.67, "DD-r²SCAN": 0.62, "HISS": 0.91, "r²SCAN": 0.45}, "barrier_rests_on_an_extended_curve_in": "HSE06, DD-r²SCAN, HISS and r²SCAN", "barrier_on_the_curves_eV": {"HSE06": 0.41, "DD-r²SCAN": 0.38, "HISS": 0.92, "r²SCAN": 0.25}, "Marcus's_barrier_eV": {"HSE06": 0.57, "DD-r²SCAN": 0.64, "HISS": 1.09}, "emitted_light_eV": {"HSE06": 0.52, "DD-r²SCAN": 0.49, "HISS": 0.76, "r²SCAN": 0.37}, "its_width_at_0_K_eV": {"HSE06": 0.13, "DD-r²SCAN": 0.12, "HISS": 0.14, "r²SCAN": 0.1}, "absorbed_light_that_frees_the_carrier_eV": {"HSE06": 0.78, "HISS": 1.04}, "doubts_on_the_cross_section": "In HSE06 the capture releases over three times its relaxation energy, where one vibration gives far too little, and other routes usually take over. An attractive centre often captures much faster through its hydrogen-like states.", "direct_multiphonon_cross_section_at_300_K_cm²": {"HSE06": 1.2e-18, "DD-r²SCAN": 2.8e-18, "HISS": 2e-23, "r²SCAN": 1.3e-16}, "its_range_among_the_hybrids_in_decades": 5.1, "in_HSE06": {"coupling_eV_per_u½Å": 0.048, "coupling_taken_at": "Bi_Ge–C_Ge(-1)", "Sommerfeld_factor_at_300_K": 3.2, "coefficient_at_300_K_cm³_per_s": 2.2e-11, "cross_section_cm²": {"150 K": 3e-21, "450 K": 2.7e-17}, "its_activation_energy_near_300_K_eV": 0.22}}, "agreement_between_methods": {"the_level_lies": {"in the gap's upper half": "HSE06, DD-r²SCAN and HISS", "outside the gap": "r²SCAN"}, "the_lower_barrier_on_the_curves_is": {"the electron's": "HSE06, DD-r²SCAN, HISS and r²SCAN"}, "the_electron's_capture_is": {"inverted": "HSE06 and HISS", "not inverted": "DD-r²SCAN and r²SCAN"}, "the_hole's_capture_is": {"inverted": "HSE06, DD-r²SCAN, HISS and r²SCAN"}, "range_of_λ_among_the_hybrids_as_percent_of_its_mean": 26}, "atoms_in_HSE06": {"orbital_that_takes_the_carrier": "By Löwdin's projections at x = 0.5 and one k-point, which can make like atoms differ, it has 32% on C1 (mostly p), 10% on Bi1 (mostly s), 5% on Ge4 (mostly p), 5% on Ge5 (mostly p) and 5% on Ge6 (mostly p), and 13% on the half of the atoms that is furthest from the defect.", "bonds_and_near_distances_that_change_most_Å_from_0_to_-1": ["Bi1–C1 2.608 → 2.863", "Ge2–C1 2.019 → 1.957", "Ge3–C1 2.019 → 1.957", "Ge1–C1 2.019 → 1.957", "Ge2–Ge8 2.455 → 2.435", "Ge7–Ge3 2.455 → 2.435"], "columns": "atom | place at x = 0, in Å from the defect's middle | move to x = 1, in Å | moments at x = 0 and 1, in μB", "nearest_atoms": ["Bi1 | -0.75 0.75 -0.75 | 0.01 -0.01 0.01 | 0.08 0.00", "C1 | 0.75 -0.75 0.75 | 0.16 -0.16 0.16 | 0.33 0.00", "Ge1 | -0.66 -1.77 1.77 | 0.06 -0.01 0.01 | 0.02 0.00", "Ge2 | 1.77 0.66 1.77 | 0.01 -0.06 0.01 | 0.02 0.00", "Ge3 | 1.77 -1.77 -0.66 | 0.01 -0.01 0.06 | 0.02 0.00", "Ge4 | 0.52 2.45 -2.45 | -0.05 0.00 0.00 | 0.07 0.00", "Ge5 | -2.45 2.45 0.52 | 0.00 0.00 -0.05 | 0.07 0.00", "Ge6 | -2.45 -0.52 -2.45 | 0.00 0.05 0.00 | 0.07 0.00", "Ge7 | 3.30 -3.30 0.51 | 0.02 -0.02 -0.01 | 0.01 0.00", "Ge8 | 3.30 -0.51 3.30 | 0.02 0.01 0.02 | 0.01 0.00"]}, "curves_in_HSE06": {"columns": "x | Q in u½Å | the cell's energy in eV above its own minimum, of Bi_Ge–C_Ge(0) | of Bi_Ge–C_Ge(-1). Brackets mark a point that the curve leaves out, as one charge's electrons are changing their state there or before it, and a dash one that wasn't obtained.", "points": ["-2.91 | -5.85 | 2.670 | –", "-2.47 | -4.96 | 1.535 | –", "-1.91 | -3.84 | 0.696 | –", "-0.95 | -1.92 | 0.148 | (0.312)", "0.00 | 0.00 | 0.000 | 0.106", "0.25 | 0.50 | 0.010 | 0.063", "0.50 | 1.01 | 0.038 | 0.029", "0.75 | 1.51 | 0.086 | 0.008", "1.00 | 2.01 | 0.151 | 0.000", "2.07 | 4.16 | 0.631 | 0.155", "3.09 | 6.21 | (1.326) | 0.608", "4.14 | 8.33 | – | 1.417", "5.20 | 10.45 | – | 2.623"]}, "host_crystal": {"primitive_cell_Å": ["0.0000 2.8289 -2.8289", "-2.8285 -2.8288 0.0000", "0.0000 2.8289 2.8289"], "supercell_matrix": [[3, 6, 3], [3, 0, 3], [3, 0, -3]], "nearest_image_Å": 17, "means_over_directions_in_HSE06": {"optical_permittivity": 15.36, "static_permittivity": 15.4}, "masses_of_one_band_and_valley_in_HSE06": {"electron": {"density_of_states": 0.21, "harmonic_mean": 0.12}, "hole": {"density_of_states": 0.39, "harmonic_mean": 0.077}}}, "notes_on_the_results": {"notes_with_values_in_HSE06_unless_they_name_another_method": ["In r²SCAN the level lies outside the gap, so one of the two charges would give up its carrier to a band."]}, "run_times": ["HSE06 relaxation and search for lower electronic states in our DFT code, 3 runs (216 atoms): 44 to 55 s each on one H100.", "HSE06 in our DFT code: both charges' relaxations, the points of both curves, and the searches for lower electronic states (216 atoms): 454 s on one H100.", "HSE06 relaxation of the perfect supercell, and band edges in the primitive cell, in our DFT code (216 atoms): 19 s on one H200.", "HSE06 electron–phonon couplings with the band edges in our DFT code (216 atoms): 323 s on one H100.", "DD-r²SCAN in our DFT code: both charges' relaxations, the points of both curves, and the searches for lower electronic states (216 atoms): 529 s on one H100.", "DD-r²SCAN relaxation of the perfect supercell, and band edges in the primitive cell, in our DFT code (216 atoms): 21 s on one H200.", "HISS in our DFT code: both charges' relaxations, the points of both curves, and the searches for lower electronic states (216 atoms): 505 s on one H100.", "HISS relaxation of the perfect supercell, and band edges in the primitive cell, in our DFT code (216 atoms): 32 s on one H200.", "r²SCAN in our DFT code: both charges' relaxations, the points of both curves, and the searches for lower electronic states (216 atoms): 4,130 s on 32 vCPUs (AMD EPYC 9755).", "r²SCAN relaxation of the perfect supercell, and band edges in the primitive cell, in our DFT code (216 atoms): 46 s on 32 vCPUs (AMD EPYC)."]}